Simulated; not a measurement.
{"formula": "Zn3O(SO4)2", "space_group": "P2_1/m", "property": "point defect", "of": {"defect": "Cu on Zn's site", "site": ["Zn", "2a", 0, 0, 0]}, "method": {"name": "HSE06 supercell at one k-point, with the atoms held where r²SCAN left them after a search in PBEsol, and corrected for its size", "program": "VASP 6.6.1, with our DFT code for the band gap and the permittivities, and pydefect 0.10.1 for the correction"}, "notes": ["Where Cu has a partly filled d or f shell, its levels are less sure, since its structures and spins come from semilocal functionals, and a hybrid too can misplace such a shell.", "Only the nearest neighbours are listed, so longer bonds may be left out.", "The remaining notes are on the crystal's structure and ground state.", "The gap in r²SCAN is typically 20 to 30% too narrow, by our tests."], "caution": "Some of these results are doubtful; see the notes after them.", "values": {"host_band_gap_eV": 5.62, "stable_charges": [1, 0, -1], "transition_levels": [{"charges": "+1/0", "above_valence_band_eV": 0.04, "below_conduction_band_eV": 5.58}, {"charges": "0/-1", "above_valence_band_eV": 3.78, "below_conduction_band_eV": 1.84}]}, "structure": {"cell": {"a": 7.397, "b": 6.651, "c": 7.934, "beta": 117.83}, "sites": [["Zn", "2a", 0, 0, 0], ["Zn", "2e", 0.1662, 0.25, 0.7778], ["Zn", "2e", 0.3743, 0.25, 0.2572], ["S", "2e", 0.5556, 0.25, 0.7143], ["S", "2e", 0.8489, 0.25, 0.3], ["O", "2e", 0.1301, 0.25, 0.008], ["O", "2e", 0.3983, 0.25, 0.5135], ["O", "2e", 0.4529, 0.25, 0.8351], ["O", "2e", 0.6333, 0.25, 0.2556], ["O", "2e", 0.9775, 0.25, 0.506], ["O", "4f", 0.1085, 0.5698, 0.7869], ["O", "4f", 0.3108, 0.5703, 0.2422]], "relaxed_in": "r²SCAN", "starting_structure": "a measured one from the Crystallography Open Database"}, "ground_state": {"method": "r²SCAN", "program": "our DFT code", "energy_above_hull_meV_per_atom": 6, "magnetic_order": "none"}, "notes_on_the_results": {"notes": ["Charges from +1 to −3 were calculated, in a supercell of 84 atoms whose images lie 9.9 Å apart. There, at one mean-value k-point, away from Γ, VASP relaxed 18 defect structures with PBEsol, and then, with r²SCAN, the best at each charge that the defect held. A relaxation stops, often at its first step in the second functional, once it is predicted to gain under 4 meV more in the first or 8 meV in the second, and that gain is counted. One that runs out of steps may have up to 50 meV left. The size correction (after Kumagai and Oba) uses a static permittivity of 7.2 to 14.0 by axis. Of three sites it is on the one that is lowest at a charge of −1, by 0.10 and 0.14 eV in PBEsol. Its other charges were started only there, and on another site its levels may differ.", "VASP then ran HSE06 on three of the defect's structures and on the perfect cell, with the atoms held. Those are the states that were stable in r²SCAN or might become so, with any other spin that lay lowest in PBEsol but that neither of the two could hold, and the hybrid hasn't tested any other charge. The valence-band top is the perfect cell's highest level, moved by r²SCAN's step from its k-point to the true top, and the gap of 5.6 eV is HSE06's by our DFT code.", "As the Fermi level rises through the gap, the defect's charge goes from +1 to 0, then −1. (+1/0) lies 0.04 eV above the valence-band top and 5.58 eV below the conduction-band bottom. (0/−1) lies 3.78 eV above the valence-band top and 1.84 eV below the conduction-band bottom.", "Counting from the valence-band top, the study from r²SCAN's energies, in the same gap, has (+1/0) at 0.90 eV; (0/−1) at 3.66 eV.", "At a charge of −1, it has 2 O at 1.89 Å, where Zn had 6 O at 1.91 to 2.25 Å (of which 4 O are now 2.52 to 2.63 Å away). At a charge of 0, with one unpaired electron and 80% of the atoms' spin on one Cu, it has 6 O at 1.88 to 2.23 Å, where Zn had 6 O at 1.91 to 2.25 Å. At a charge of +1, it has 6 O at 1.84 to 2.17 Å, where Zn had 6 O at 1.91 to 2.25 Å.", "At a charge of +1, HSE06 leaves a force of 0.8 eV/Å, net of any in the perfect cell, on an atom, so that state might gain up to some tenths of an eV by relaxing.", "The level (+1/0) lies so near the valence-band top that the charge +1 may not be stable. HSE06 often makes so wide a gap too narrow, by a few tenths of an eV or, in the widest, by over 2 eV, so levels may lie further from one edge or both than is given, and one just inside the true gap may be missed."], "on_the_method": {"known_error": "Only two deep acceptors' levels were checked, which were 0.06 and 0.13 eV deeper than measured."}}, "run_times": {"this_property": ["Our DFT code, r²SCAN single point (28 atoms, 36 k-points): 11 s on 4 vCPUs (AMD EPYC).", "Our DFT code, HSE06 single point (28 atoms, 20 k-points): 59 s on 16 vCPUs (AMD EPYC).", "Our DFT code, r²SCAN single point with band energies (28 atoms, 64 k-points, bands at 4 k-points): 9 s on 16 vCPUs (AMD EPYC).", "Our DFT code, r²SCAN DFPT Γ-point phonons, permittivity and Born charges with their ground state (28 atoms, 36 k-points, further k-points of its own for the field's response): 91 s on 16 vCPUs (AMD EPYC).", "pydefect, finite-size charge corrections, 19 runs: 2 to 3 s each on 4 vCPUs (AMD EPYC), summing to 45 s.", "Its runs, timed or not, include those on the perfect crystal, and the semilocal search for the defect's structures."]}}